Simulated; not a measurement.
{"formula": "La2Fe2B2C", "space_group": "C2/m", "property": "orbital make-up of the electronic states", "method": {"name": "r²SCAN, with Löwdin's projections of the states", "program": "our DFT code", "known_error": "In our tests on 61 crystals, our DFT code and VASP agreed within 0.05 eV on a centre and 1 point on a share nine times in ten, but another choice of orbitals often changes a share by 10 to 60% of itself, and typically moves a centre by 0.1 eV, or by 0.3 for an early metal's d and 0.7 for a metal's p."}, "notes": ["Our DFT code projects the states on free atoms' orbitals, made orthogonal by Löwdin's method, and our own script averages over energy, so counts and shares are approximate.", "A shell's centre is the mean energy of the middle 80% of its filled states, over all its element's atoms, and its marks are the means around their 10% and 90% points. Its count includes its share of the bonds, so a formally empty shell has one too.", "Energies are from the Fermi level, and states are counted down to −12 eV, or −17 for La 5d, B 2p and C 2p. A shell may have gaps between its marks, so its centre is a mean and needn't be a level. Weight in a distant band can pull a mark far out, and the centre too.", "Densities of states are of both spins, and are converged to about 5%, except beside narrow peaks and in dips. Those at the Fermi level are averaged over about 0.1 eV, so beside a steep edge they take in its tail.", "The rest of the states lies in shells that aren't named, such as most elements' outer s, or in no orbital, as between the atoms. Most metals' empty p shells aren't projected on, so their neighbours' counts and shares take in part of that weight.", "The d shell of La is wide enough to take in part of the neighbours' states, so its weight in the filled states and at the Fermi level can be too high.", "The f shell of La is empty in the free atom, so its count is mixed in from other states, and its weight in the filled states and at the Fermi level depends much on the projection.", "The remaining notes are on the crystal's structure and ground state.", "r²SCAN puts the magnetic metals Cr, Fe and Co too low in energy beside many of their compounds, so one that has been made can seem unstable, most of all where that element is among its competing phases.", "r²SCAN can give a metal moments that are too large, or that the real one lacks, and can choose the wrong order."], "structure": {"cell": {"a": 10.43, "b": 3.676, "c": 6.809, "beta": 124.35}, "sites": [["La", "4i", 0.4401, 0, 0.6849], ["Fe", "4i", 0.1971, 0, 0.0802], ["B", "4i", 0.2131, 0, 0.7987], ["C", "2a", 0, 0, 0]], "relaxed_in": "r²SCAN", "starting_structure": "a calculated one from the Alexandria database"}, "values": {"filled_shells": {"La 5d": {"electrons_per_atom": 2.1, "centre_eV": null, "lower_mark_eV": null, "upper_mark_eV": -0.4}, "La 4f": {"electrons_per_atom": 0.2, "centre_eV": -2.02, "lower_mark_eV": -5.9, "upper_mark_eV": -0.2}, "Fe 3d": {"electrons_per_atom": 6.7, "centre_eV": -2.33, "lower_mark_eV": -4.6, "upper_mark_eV": -0.6}, "B 2p": {"electrons_per_atom": 2.4, "centre_eV": -2.53, "lower_mark_eV": -4.6, "upper_mark_eV": -1.0}, "C 2p": {"electrons_per_atom": 3.1, "centre_eV": -3.54, "lower_mark_eV": -5.0, "upper_mark_eV": -1.5}}, "states_at_the_fermi_level_per_eV_per_atom": 0.52, "mean_states_per_eV_per_atom_in_ranges_from_the_fermi_level": {"−1.5 to 0 eV": 0.68, "−0.3 to 0 eV": 0.61, "0 to 0.3 eV": 0.44, "0 to 1.5 eV": 0.59}, "shares_at_the_fermi_level_percent": {"Fe 3d": 44, "La 5d": 31, "B 2p": 10, "La 4f": 4, "C 2p": 3, "the rest": 7}, "states_at_the_fermi_level_per_eV_per_atom_of_its_element": {"La 5d": 0.56, "La 4f": 0.075, "Fe 3d": 0.8, "B 2p": 0.19, "C 2p": 0.13}}, "ground_state": {"method": "r²SCAN", "program": "our DFT code", "energy_above_hull_meV_per_atom": 106, "magnetic_order": "antiferromagnetic"}, "notes_on_the_results": {"notes": ["Part of La 5d lies far down, among the s bands, which pull its lower mark down to −8.3 eV, and can pull its centre too, which comes out at −2.79 eV, so neither is given as a value.", "Within 1.5 eV of the Fermi level the density of states, per eV and atom and averaged over about 0.1 eV, is highest (0.91) at −0.55 eV. Within 1.5 eV of the Fermi level it is lowest (0.42) at +0.35 eV."]}, "run_times": {"this_property": ["Our DFT code, r²SCAN single point with density of states (14 atoms, 400 k-points, 2,527-point k-mesh for the density of states, spin-polarised): 3.4 min on 16 vCPUs (AMD EPYC)."]}}